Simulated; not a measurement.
{"formula": "CoSn", "space_group": "P6/mmm", "property": "surface energy and work function", "of": {"face": "(1 0 -1 0)", "terminations": ["CoSn, with Sn at 1.51 Å beneath it as cut", "Sn, with 2 Co at 0.74 Å beneath it as cut"]}, "method": {"name": "r²SCAN on a slab", "program": "dft", "known_error": "In our r²SCAN tests on four faces of Fe and Ni, work functions were 0.25 to 1.0 eV too low, and Fe's mean surface energy matched measurement; other magnets' are untested."}, "notes": ["The slab was started in the crystal's magnetic order, and no other was tried at the face.", "The surface stress is rough: in our test on one face of a metal, it went from 0.8 to 1.9 N/m with the mesh and the thickness.", "The moments are sizes, for each element's outermost atoms, however deep those lie. Each is within a sphere whose radius is about 0.4 of its atom's shortest bond, so a change in that bond at the face changes the value by that alone.", "The cut breaks 17.6 Co–Sn (2.59 to 2.65 Å), 8.8 Co–Co (2.59 to 2.65 Å) and 4.4 Sn–Sn (3.03 Å) bonds per nm², for the two new faces together.", "The slab's two sides differ, so its energy and stress are their means, and any pair of numbers is in the order of the terminations.", "The slab is bare and stoichiometric. A learned potential (PET-OMat) chose its cut and starting positions, from which r²SCAN relaxed it, with its middle held. A reconstruction may have been missed, and no other thickness was tried.", "The values leave out spin–orbit coupling.", "The remaining notes are on the crystal's structure and ground state.", "r²SCAN puts the magnetic metals Cr, Fe and Co too low in energy beside many of their compounds, so one that has been made can seem unstable, most of all where that element is among its competing phases. r²SCAN puts grey tin, the reference for Sn, about 0.1 eV per atom too far below white tin, the metal (against the real difference in Mehl et al., arXiv:2010.07168). So a metal's formation energy can be about 0.1 eV too high for each Sn atom, as our fit to measured intermetallics also finds, with a wide scatter. That changes its energy above the hull only where elemental Sn is a competing phase.", "r²SCAN can give a metal moments that are too large, or that the real one lacks, and can choose the wrong order."], "caution": "The crystal's structure or ground state is in some doubt; see the notes after the results.", "structure": {"cell": {"a": 5.256, "c": 4.289}, "sites": [["Co", "3f", 0.5, 0, 0], ["Sn", "1a", 0, 0, 0], ["Sn", "2d", "1/3", "2/3", 0.5]], "relaxed_in": "r²SCAN", "starting_structure": "a calculated one from the Materials Project", "slab": {"atoms": 36, "thickness_A": 13.5, "surface_cell": {"a": 5.3, "b": 8.58, "gamma": 90.0}}}, "values": {"mean_surface_energy_J_per_m2": 1.26, "work_function_eV": [4.32, 4.51], "mean_tensile_surface_stress_averaged_over_directions_N_per_m": 0.9, "outer_atoms_move_out_from_slab_middle_A": [{"Co": -0.1, "Sn": 0.02}, {"Sn": 0.1}], "moment_within_spheres_of_topmost_atoms_μB": [{"Co": 1.42}, {"Co": 1.44}], "their_moment_within_spheres_in_the_crystal_μB": [{"Co": 1.1}, {"Co": 1.1}]}, "ground_state": {"method": "r²SCAN", "program": "dft", "energy_above_hull_meV_per_atom": 52, "magnetic_order": "antiferromagnetic"}, "notes_on_the_results": {"notes": ["Another cut of this face gives 1.17 J/m².", "The remaining notes are on the crystal's structure and ground state.", "Learned potentials relaxed some other structures of this formula and put them higher, and DFT didn't calculate them, so one may still be lower.", "A non-collinear magnetic order, of which none was calculated, is likely to be lower.", "In its magnetic order, a distortion strains the crystal by up to 1.6% and shifts atoms by up to 0.02 Å, which is averaged out in the structure that is given."]}, "run_times": {"this_property": ["The learned potential PET-OMat, first guess at the structure, which DFT may not use (12 atoms): 9 s on 4 vCPUs (Intel Xeon).", "The learned potential PET-OMat, screening and relaxations of candidate slabs, 3 runs (at most 96 atoms): from 48 s (1 face) to 2.2 min (12 faces) on 16 vCPUs (Intel Xeon), summing to 3.8 min.", "r²SCAN relaxation in a fixed cell, with its SCF unconverged, 4 runs (spin-polarised, cell with vacuum): from 15 min (36 atoms, 35 k-points) to 62 min (48 atoms, 21 k-points) on 16 vCPUs, summing to 2.0 h.", "r²SCAN relaxation in a fixed cell, 3 runs (spin-polarised, cell with vacuum): from 42 min (24 atoms, 49 k-points, 5 steps) to 4.0 h (48 atoms, 21 k-points, 13 steps) on 16 vCPUs (AMD EPYC), summing to 5.9 h.", "r²SCAN relaxation in a fixed cell, 3 runs (spin-polarised, cell with vacuum): from 67 min (36 atoms, 35 k-points, 5 steps) to 3.7 h (48 atoms, 21 k-points, 6 steps) on 32 vCPUs, summing to 6.1 h.", "r²SCAN single point, with its SCF unconverged, 5 runs (spin-polarised): from 9.0 min (12 atoms, 1,155 k-points) to 45 min (36 atoms, 77 k-points, cell with vacuum) on 16 vCPUs (AMD EPYC), summing to 1.8 h.", "r²SCAN single point, with its SCF unconverged, 2 runs (48 atoms, 55 k-points, spin-polarised, cell with vacuum): 47 min to 1.7 h each on 32 vCPUs (AMD EPYC).", "r²SCAN single point, 7 runs (spin-polarised): from 12 min (12 atoms, 1,155 k-points) to 60 min (36 atoms, 77 k-points, cell with vacuum) on 32 vCPUs, summing to 3.7 h.", "r²SCAN single point, 4 runs (12 atoms, spin-polarised): from 61 s (968 k-points) to 4.7 min (1,155 k-points) on 16 vCPUs (AMD EPYC), summing to 10 min.", "r²SCAN single point, out of memory (48 atoms, 55 k-points, spin-polarised, cell with vacuum): 5 s on 32 vCPUs (AMD EPYC).", "Together these used 554 vCPU-hours.", "These runs were for 6 cuts of its faces together."]}}